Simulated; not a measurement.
{"formula": "Hf2Ti3Cu2", "space_group": "R3m", "property": "Bader charges", "method": {"name": "r²SCAN, with Bader's analysis of the density", "program": "our DFT code", "known_error": "In our tests on over 100 crystals, our DFT code's and VASP's mean charges of an element differed by 0.01 e in the median, and by about 0.3 e at most, in perchlorates, where our DFT code's match a calculation with all the electrons."}, "notes": ["Sites are numbered by element in the order of the structure's list, and are given only where an element's atoms differ by 0.05 e or more.", "A Bader charge is not an oxidation state: in a salt it's usually smaller, and in an alloy it also counts how the atoms share the space.", "Our own script averages the atoms' charges, and gives any maximum of the density on a bond between two like atoms of a non-metal or metalloid to those atoms.", "Electrons between the atoms, as in an electride, count as an atom's unless the density has a maximum there.", "The values leave out spin–orbit coupling.", "The remaining notes are on the crystal's structure and ground state.", "r²SCAN can give a metal moments that are too large, or that the real one lacks, and can choose the wrong order."], "values": {"mean_charges_e": {"Hf": 0.88, "Ti": 0.38, "Cu": -1.45}, "charges_of_unlike_sites_e": {"Hf1": 1.03, "Hf2": 0.72, "Ti1": 0.14, "Ti2": 0.89, "Ti3": 0.12}, "mean_basin_volumes_Å3": {"Hf": 17.6, "Ti": 14.9, "Cu": 19.3}}, "structure": {"cell": {"a": 4.558, "c": 19.807}, "sites": [["Hf", "3a", 0, 0, 0], ["Hf", "3a", 0, 0, 0.4317], ["Ti", "3a", 0, 0, 0.1671], ["Ti", "3a", 0, 0, 0.5775], ["Ti", "3a", 0, 0, 0.8485], ["Cu", "3a", 0, 0, 0.2938], ["Cu", "3a", 0, 0, 0.7159]], "relaxed_in": "r²SCAN", "starting_structure": "a calculated one from the Open Quantum Materials Database"}, "ground_state": {"method": "r²SCAN", "program": "our DFT code", "energy_above_hull_meV_per_atom": 87, "magnetic_order": "antiferromagnetic"}, "run_times": {"this_property": ["Our DFT code, r²SCAN single point with Bader charges (14 atoms, 432 k-points, spin-polarised): 65 s on 16 vCPUs (AMD EPYC)."]}}